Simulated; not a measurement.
{"formula": "HgAl2GeI8", "space_group": "C2/m", "property": "orbital make-up of the electronic states", "method": {"name": "r²SCAN+rVV10, with Löwdin's projections of the states", "program": "our DFT code", "known_error": "In our tests on 61 crystals, our DFT code and VASP agreed within 0.05 eV on a centre and 1 point on a share nine times in ten, but another choice of orbitals often changes a share by 10 to 60% of itself, and typically moves a centre by 0.1 eV, or by 0.3 for an early metal's d and 0.7 for a metal's p."}, "notes": ["Our DFT code projects the states on free atoms' orbitals, made orthogonal by Löwdin's method, and our own script averages over energy, so counts and shares are approximate.", "A shell's centre is the mean energy of the middle 80% of its filled states, over all its element's atoms, and its marks are the means around their 10% and 90% points. Its count includes its share of the bonds, so a formally empty shell has one too.", "Energies are from the valence-band top, and states are counted down to −17 eV. A shell may have gaps between its marks, so its centre is a mean and needn't be a level. Weight in a distant band can pull a mark far out, and the centre too.", "The shares of the highest filled and the lowest empty state are means over any states that are degenerate with them. Those within 0.3 eV can differ, since a flatter band nearby can outweigh that state.", "These states are calculated without spin–orbit coupling, which would split Hg 5d and I 5p.", "The remaining notes are on the crystal's structure and ground state.", "The gap of a halide in r²SCAN+rVV10 is typically 25 to 35% too narrow, by our tests."], "caution": "Some of these results are doubtful; see the notes after them.", "values": {"filled_shells": {"Hg 5d": {"electrons_per_atom": 10.0, "centre_eV": -4.18, "lower_mark_eV": -4.2, "upper_mark_eV": -4.1}, "Al 3p": {"electrons_per_atom": 1.7, "centre_eV": null, "lower_mark_eV": null, "upper_mark_eV": -2.3}, "Ge 4s": {"electrons_per_atom": 2.0, "centre_eV": -7.14, "lower_mark_eV": -9.7, "upper_mark_eV": -1.0}, "Ge 4p": {"electrons_per_atom": 1.8, "centre_eV": null, "lower_mark_eV": null, "upper_mark_eV": -2.1}, "I 5p": {"electrons_per_atom": 5.2, "centre_eV": -2.2, "lower_mark_eV": -4.3, "upper_mark_eV": -0.9}}, "shares_within_0.3_eV_of_the_valence_band_top_percent": {"I 5p": 31, "the rest": 67}, "shares_within_0.3_eV_of_the_conduction_band_bottom_percent": {"Ge 4p": 49, "I 5p": 20, "Al 3p": 8, "the rest": 24}, "shares_of_the_highest_filled_state_percent": {"I 5p": 35, "the rest": 65}, "shares_of_the_lowest_empty_state_percent": {"Ge 4p": 50, "I 5p": 16, "Al 3p": 8, "the rest": 25}}, "structure": {"cell": {"a": 11.922, "b": 8.192, "c": 10.384, "beta": 103.66}, "sites": [["Hg", "2a", 0, 0, 0], ["Al", "4i", 0.4011, 0, 0.7073], ["Ge", "2c", 0, 0, 0.5], ["I", "4i", 0.2491, 0, 0.4858], ["I", "4i", 0.3186, 0, 0.9069], ["I", "8j", 0.0402, 0.2557, 0.715]], "relaxed_in": "r²SCAN+rVV10", "starting_structure": "a calculated one from the Alexandria database"}, "ground_state": {"method": "r²SCAN+rVV10", "program": "our DFT code", "energy_above_hull_meV_per_atom": 91, "magnetic_order": "none"}, "notes_on_the_results": {"notes": ["Part of Al 3p lies far down, among the s bands, which pull its lower mark down to −12.7 eV, and can pull its centre too, which comes out at −5.92 eV, so neither is given as a value.", "Part of Ge 4p lies far down, among the s bands, which pull its lower mark down to −10.9 eV, and can pull its centre too, which comes out at −4.07 eV, so neither is given as a value.", "The rest of the states lies in shells that aren't named, such as most elements' outer s, or in no orbital, as between the atoms. At the valence-band top it is so large that the named shells are a poor description. Most metals' empty p shells aren't projected on, so their neighbours' counts and shares take in part of that weight.", "The remaining notes are on the crystal's structure and ground state.", "The crystal's relaxation moved far from the starting structure.", "The crystal's strongest bonds, judged by their lengths, formed layers before its relaxation, and now form a three-dimensional network."]}, "run_times": {"this_property": ["Our DFT code, r²SCAN+rVV10 single point with density of states (12 atoms, 48 k-points, 486-point k-mesh for the density of states): 1.9 min on 16 vCPUs (Intel Xeon)."]}}